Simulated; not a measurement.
{"step": "Si–H + NH₃ → Si–NH₂ + H₂", "site": "a dangling bond on Si, backed by two Si and one Ge (a centre of the Pb family)", "place": "0.9 Å into the Si₀.₇₅Ge₀.₂₅ from interface 1, strained Si₀.₇₅Ge₀.₂₅(001) under SiO₂", "stack": "SiO₂ on strained Si₀.₇₅Ge₀.₂₅(001)", "series": ["a molecule that takes the H off one passivated site (at H106, a dangling bond on Si, backed by two Si and one Ge (a centre of the Pb family)) in a stack of SiO₂ on strained Si₀.₇₅Ge₀.₂₅(001), by the molecule", "the step X–H + NH₃ → X–NH₂ + H₂ (X is the site's own atom), at the dangling bonds in a stack of SiO₂ on strained Si₀.₇₅Ge₀.₂₅(001)", "X–H + NH₃ → X–NH₂ + H₂ (X is the site's own atom), at the dangling bond that H106 leaves in a stack of SiO₂ on Si(001) (model 3), and in stacks of the same bonding, by the channel's share of Ge"], "model": "The clean cell has 208 atoms and is 10.9 × 10.9 Å in the plane. It repeats 18 Å of Si₀.₇₅Ge₀.₂₅ and 12 Å of amorphous SiO₂, with no vacuum. In the plane the Si₀.₇₅Ge₀.₂₅ has r²SCAN's lattice constant of Si (a = 5.444 Å). The alloy is ordered, but its atoms that bond to the film's anions are all Si, and so are those that bear H. Its band edges are those of a 16-atom cell of another order, which in r²SCAN lay within 0.06 eV (about 10% of the gap) of the mean of six random 64-atom ones. The film is one small, fully bonded network of about 2.2 g/cm³, which stands in for the glass. The channel's atoms with one, two and three bonds to O number 2, 5 and 2 at interface 1, and 2, 5 and 0 at interface 2. The cell has the bonds of a model of SiO₂ on Si(001). That is one of 48 networks that were annealed by switching bonds under a model of springs, with six H atoms on chosen sorts of site. The learned potential PET-MAD relaxed the lowest, and r²SCAN chose among eight for a low energy, a clean gap, a small field in the channel and a usual density. The cell was aged until 47 anneals and pushes with PET-MAD proposed nothing that r²SCAN put 0.01 eV lower. r²SCAN then relaxed its atoms and its period. A real interface has many local structures, and this is only one. The disorder of so small a cell leaves a built-in field of about 0.5 V/nm in the film, in HSE06, which shifts its levels with depth. The alloy's order has two planes of pure Si and two of half Ge in turn, which a trend with depth will follow. The three planes beside interface 2 have no Ge.", "method": "Plane-wave PAW DFT in our DFT code, with waves that fade out about a cutoff of 510 eV and end at 561, the one k-point (¼, ¼, ¼) and 0.01 eV of Gaussian smearing. A model of springs sketched routes for this step, with its possible partners and the sides from which they meet. PET-MAD and another learned potential followed those, and proposed 8 routes. The meta-GGA r²SCAN took a single point at each one's top, and relaxed the ends of the lowest 5, with all atoms free in a fixed lattice. It ran a climbing-image nudged elastic band of five inner images on 1 of them. The screened hybrid HSE06 then relaxed that route's ends and band again. The values in the double range-separated hybrid HISS are single points on HSE06's structures. The values in r²SCAN+rVV10 and the GGA RPBE are single points on r²SCAN's structures. The periodic images of each stage's fitted dipole are removed by this study's own model of layered dielectrics. Every functional's start, top and end were solved with a search for lower electronic states. This is one step at one site of one model, and another mechanism can be lower. The energies have no vibrations, tunnelling or temperature.", "known_errors": "Against 10 measured activation energies of H₂'s reaction with dangling bonds and of the H's loss, with zero-point terms, HSE06 was 0.35 eV off on average (16% of their size). That missed our marks, but beat predicting no change between like cases. The others' mean misses were: HISS 0.36 eV (17%), r²SCAN 0.39 eV (18%). At the Si and Ge of a channel, its barriers counted from H₂ in the gas were on average 0.33 eV too low (21%), and its energies to free an H atom 0.48 eV too high (18%). Some of the measured barriers count from H₂ dissolved in the oxide, which could move that first error by 0.1 eV (6%) either way. Those are all in Si, SiGe, SiC or SiO₂, and no other material's, passivant's or step's energy was checked. In 162 cases drawn at random, a wider search from another seed found a top over 0.1 eV lower in r²SCAN for 11, by up to 1.05 eV (65% of its barrier). In 124 cases, VASP's r²SCAN barrier on the same structures differed by 0.01 eV on average (0.9%).", "conventions": "The reaction energy is the end's less the start's. Each is this route's own local minimum, with the reactants or the products side by side, and their lowest form can lie well under it. Atoms keep their numbers in the clean stack, but for added ones and the site's own H, which follow those, and z runs across the layers. Each near atom is given in one periodic image, so a bond may cross the cell's edge. An IAO charge is an atom's charge in our DFT code's intrinsic atomic orbitals.", "bonds_in_HSE06": {"broken": ["Si100–H209", "N210–H213"], "formed": ["Si100–N210", "H209–H213"]}, "barrier_eV": {"HSE06": 1.39, "HISS": 1.54, "r²SCAN": 1.44, "r²SCAN+rVV10": 1.42, "RPBE": 1.29}, "reverse_barrier_eV": {"HSE06": 1.22, "HISS": 1.4, "r²SCAN": 1.3, "r²SCAN+rVV10": 1.27, "RPBE": 1.14}, "reaction_energy_eV": {"HSE06": 0.17, "HISS": 0.14, "r²SCAN": 0.14, "r²SCAN+rVV10": 0.14, "RPBE": 0.15}, "eV over the neutral passivated site alone and NH₃ in the gas": {"start": {"HSE06": 0.19, "HISS": 0.12, "r²SCAN": -0.06, "r²SCAN+rVV10": -0.31, "RPBE": 0.67}, "top": {"HSE06": 1.57, "HISS": 1.66, "r²SCAN": 1.38, "r²SCAN+rVV10": 1.11, "RPBE": 1.96}, "end": {"HSE06": 0.36, "HISS": 0.26, "r²SCAN": 0.08, "r²SCAN+rVV10": -0.16, "RPBE": 0.82}}, "agreement_of_the_functionals": {"spread_of_the_barrier": "0.25 eV, or 18% of HSE06's barrier", "all_give_the_reaction_energy_one_sign": true}, "paths": {"HSE06": {"distance_along_it_angstrom": [0.0, 4.02, 7.46, 10.66, 12.85, 16.71, 18.84], "uncorrected_energy_eV": [0.0, 0.53, 0.53, 1.4, 0.86, 0.28, 0.17], "lengths_angstrom": {"Si100–H209": [1.48, 1.47, 1.48, 2.08, 2.99, 3.23, 3.83], "Si100–N210": [3.1, 3.05, 2.95, 1.91, 1.75, 1.72, 1.7], "H209–H213": [2.85, 1.9, 2.06, 2.11, 0.8, 0.74, 0.74], "N210–H213": [1.01, 1.01, 1.01, 1.02, 1.6, 2.24, 2.39]}}, "r²SCAN": {"distance_along_it_angstrom": [0.0, 4.08, 7.51, 10.7, 12.82, 16.59, 18.38], "uncorrected_energy_eV": [0.0, 0.53, 0.5, 1.45, 0.49, 0.2, 0.14], "lengths_angstrom": {"Si100–H209": [1.49, 1.47, 1.48, 2.09, 3.03, 3.34, 3.79], "Si100–N210": [3.13, 3.07, 3.01, 1.91, 1.71, 1.72, 1.71], "H209–H213": [2.82, 1.9, 2.05, 2.14, 0.74, 0.74, 0.74], "N210–H213": [1.01, 1.01, 1.01, 1.02, 2.16, 2.3, 2.39]}}}, "hydrogen's_vibrations_in_r²SCAN": {"moving_atoms_with_all_others_held": ["H209", "H213"], "harmonic_modes_per_cm": {"start": [599, 736, 886, 1231, 2167, 3422], "top": [396, 675, 962, 1083, 1185, 3301], "end": [250, 303, 416, 517, 544, 4425]}, "note": "The top's unstable mode needs atoms that are held here, so it isn't among these, and the top's zero-point term keeps a mode too many.", "zero_point_energy_to_add_eV": {"barrier": {"H": -0.089, "D": -0.063}, "reverse_barrier": {"H": 0.071, "D": 0.05}, "reaction_energy": {"H": -0.16, "D": -0.113}}}, "rates": {"about": "Estimates as (kT/h) exp(−barrier/kT), with any zero-point term above, and with no entropy or tunnelling. They are for atoms that already lie as at that end, so the supply of a reactant isn't in them. A barrier under 0.15 eV has none, nor has a path with no top between its ends, or an end that is held or that lies over a dip. The isotope ratio is from the harmonic partition functions of the modes above. An error of 0.1 eV is a factor of 18 at 125 °C, and of 6 at 400 °C.", "forward at 125 °C": {"log10_per_second": {"HSE06": -3.5, "HISS": -5.4, "r²SCAN": -4.2, "r²SCAN+rVV10": -3.9, "RPBE": -2.3}, "spread_in_decades": 3.1, "rate_over_that_with_D_for_every_moving_H": 1.9}, "forward at 400 °C": {"log10_per_second": {"HSE06": 3.4, "HISS": 2.3, "r²SCAN": 3.0, "r²SCAN+rVV10": 3.2, "RPBE": 4.2}, "spread_in_decades": 1.9, "rate_over_that_with_D_for_every_moving_H": 1.4}, "reverse at 125 °C": {"log10_per_second": {"HSE06": -3.4, "HISS": -5.7, "r²SCAN": -4.4, "r²SCAN+rVV10": -4.1, "RPBE": -2.4}, "spread_in_decades": 3.3, "rate_over_that_with_D_for_every_moving_H": 0.9}, "reverse at 400 °C": {"log10_per_second": {"HSE06": 3.5, "HISS": 2.1, "r²SCAN": 2.9, "r²SCAN+rVV10": 3.1, "RPBE": 4.1}, "spread_in_decades": 2.0, "rate_over_that_with_D_for_every_moving_H": 1.1}}, "electrons_in_HSE06": {"gap of Si₀.₇₅Ge₀.₂₅, eV": 0.91, "start": {"iao_charges": {"H209": -0.09, "N210": -0.83, "H211": 0.3, "H212": 0.3, "H213": 0.3, "Si100": 0.08}}, "top": {"iao_charges": {"H209": -0.31, "N210": -0.7, "H211": 0.33, "H212": 0.33, "H213": 0.35, "Si100": 0.34}, "localised orbitals over the valence edge of Si₀.₇₅Ge₀.₂₅": [{"eV": -0.08, "spin": "both", "filling": 1.0, "largest_shares": {"H209": 0.19, "Si84": 0.17, "Si92": 0.1, "Si100": 0.04}}]}, "end": {"iao_charges": {"H209": -0.01, "N210": -0.92, "H211": 0.31, "H212": 0.29, "H213": 0.01, "Si100": 0.45}}}, "ends_in_HSE06": {"start": [{"atom": "H209", "bonds_angstrom": {"Si100": 1.484}}, {"atom": "N210", "bonds_angstrom": {"H212": 1.01, "H211": 1.011, "H213": 1.012}, "bond_angles_degrees": [105.2, 106.5, 107.2]}, {"atom": "H211", "bonds_angstrom": {"N210": 1.011}}, {"atom": "H212", "bonds_angstrom": {"N210": 1.01}}, {"atom": "H213", "bonds_angstrom": {"N210": 1.012}}, {"atom": "Si100", "bonds_angstrom": {"H209": 1.484, "Si105": 2.315, "Si92": 2.319, "Ge93": 2.383}, "bond_angles_degrees": [102.1, 103.2, 107.0, 113.6, 114.8, 115.6]}], "end": [{"atom": "H209", "bonds_angstrom": {"H213": 0.742}}, {"atom": "N210", "bonds_angstrom": {"H212": 1.006, "H211": 1.008, "Si100": 1.704}, "bond_angles_degrees": [111.4, 117.2, 120.6]}, {"atom": "H211", "bonds_angstrom": {"N210": 1.008}}, {"atom": "H212", "bonds_angstrom": {"N210": 1.006}}, {"atom": "H213", "bonds_angstrom": {"H209": 0.742}}, {"atom": "Si100", "bonds_angstrom": {"N210": 1.704, "Si105": 2.302, "Si92": 2.323, "Ge93": 2.408}, "bond_angles_degrees": [100.8, 108.0, 108.8, 110.2, 112.6, 116.3]}]}, "near_atoms_in_HSE06_angstrom": {"start": {"H213": [-0.02, -1.79, 0.91], "N210": [0.59, -1.05, 1.23], "H212": [0.31, -0.2, 0.75], "H211": [0.38, -0.89, 2.2], "H209": [0.68, -0.01, -1.2], "Si100": [1.64, -1.03, -1.69], "O197": [-2.06, 1.54, 0.09], "O192": [-1.77, 0.24, 2.31], "O107": [-1.34, 1.13, -2.37], "Si97": [-1.58, 2.28, -1.27], "O108": [-0.07, 2.88, -1.29], "Si138": [-2.39, 1.6, 1.67], "O172": [2.21, 1.04, 2.36], "Si105": [2.94, -2.02, -0.04], "Si92": [0.46, -2.49, -3.04], "O174": [3.59, -0.74, 0.77], "O190": [-1.28, -3.4, -0.29], "O204": [-2.27, -2.42, 1.89], "Si134": [-2.43, -1.14, 2.87], "Si89": [-2.36, 0.12, -3.15], "Si131": [-2.66, -2.95, 0.41], "Si135": [3.26, -0.2, 2.26], "O200": [2.56, -3.14, 1.1], "Ge93": [3.25, 0.27, -2.87], "O206": [2.72, -1.45, 3.14], "Si90": [0.65, 3.22, -2.78], "O183": [0.77, -3.34, 3.03], "Si117": [2.31, -2.96, 2.7], "O145": [-1.69, -1.43, 4.26]}, "top, those over 0.1 Å from the start": {"H213": [0.0, 0.0, 0.0], "N210": [0.88, 0.34, -0.38], "H212": [0.66, 1.23, -0.84], "H211": [1.5, 0.57, 0.4], "H209": [-0.48, -1.29, -1.6], "Si100": [1.58, -1.01, -1.53], "O192": [-1.68, 0.14, 2.2], "O172": [2.29, 1.03, 2.28], "Si92": [0.35, -2.37, -2.84], "O190": [-1.29, -3.57, -0.19], "O204": [-2.23, -2.5, 1.95], "Si134": [-2.33, -1.19, 2.88], "O200": [2.43, -3.11, 1.11], "Ge93": [3.23, 0.27, -2.77], "O206": [2.57, -1.43, 3.12], "O145": [-1.58, -1.44, 4.28]}, "end, those over 0.1 Å from the start": {"H213": [0.31, -1.26, 1.36], "N210": [0.54, -0.11, -0.73], "H212": [-0.17, 0.37, -1.26], "H211": [0.84, 0.43, 0.06], "H209": [0.46, -1.01, 2.05], "Si100": [1.65, -1.07, -1.59], "O197": [-2.15, 1.61, 0.05], "O107": [-1.41, 1.22, -2.4], "Si97": [-1.66, 2.38, -1.29], "Si105": [3.04, -2.1, -0.08]}}, "run_times": ["r²SCAN relaxation in our DFT code (208 atoms): 37 s on 16 vCPUs (AMD EPYC).", "r²SCAN single point with a search for lower states in our DFT code, 4 runs (208 to 212 atoms): 97 to 390 s each on 16 vCPUs (AMD EPYC, AMD EPYC 9755, Intel Xeon).", "sketches of the reaction's routes from a model of springs: 3 s on 2 vCPUs (AMD EPYC).", "searches for saddles and their ends with a learned potential, and not DFT (212 atoms): 145 s on one shared H100.", "r²SCAN single point in our DFT code, 8 runs (212 atoms): 30 to 79 s each on 16 vCPUs (AMD EPYC, AMD EPYC 9755, Intel Xeon, Intel Xeon 6975P-C).", "r²SCAN relaxation of a reaction's end in our DFT code, 10 runs (212 atoms): 86 to 330 s each on 16 vCPUs (AMD EPYC, AMD EPYC 9755, Intel Xeon).", "search of the reaction's routes with the learned potential PET-MAD (212 atoms): 809 s on 16 vCPUs (AMD EPYC).", "r²SCAN elastic band in our DFT code (212 atoms): 1,553 s on 16 vCPUs (AMD EPYC).", "HSE06 relaxation in our DFT code (208 atoms): 221 s on 16 vCPUs (AMD EPYC).", "HSE06 single point with a search for lower states in our DFT code (208 atoms): 34 s on one H100.", "HSE06 relaxation of a reaction's end in our DFT code, 2 runs (212 atoms): 306 to 402 s each on 16 vCPUs (Intel Xeon).", "HSE06 elastic band in our DFT code (212 atoms): 2,903 s on 32 vCPUs (AMD EPYC).", "HSE06 single point with a search for lower states in our DFT code, 3 runs (212 atoms): 463 to 2,005 s each on 32 vCPUs (AMD EPYC, Intel Xeon).", "HISS single point with a search for lower states in our DFT code, 3 runs (212 atoms): 624 to 1,411 s each on 32 vCPUs (AMD EPYC, Intel Xeon).", "HISS single point with a search for lower states in our DFT code (208 atoms): 58 s on one H200.", "RPBE single point with a search for lower states in our DFT code, 4 runs (208 to 212 atoms): 51 to 207 s each on 16 vCPUs (AMD EPYC, Intel Xeon, Intel Xeon 6975P-C).", "r²SCAN+rVV10 single point with a search for lower states in our DFT code, 4 runs (208 to 212 atoms): 75 to 153 s each on 16 vCPUs (AMD EPYC, AMD EPYC 9755, Intel Xeon).", "r²SCAN displacements of hydrogen in our DFT code, 3 runs (212 atoms): 281 to 1,556 s each on 16 vCPUs (AMD EPYC, Intel Xeon)."]}